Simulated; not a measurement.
{"formula": "La13Au2", "space_group": "P-1", "property": "electric field gradients and quadrupole couplings", "method": {"name": "r²SCAN", "program": "dft", "known_error": "These runs use the DFT code's usual PAW data, as the ground state did."}, "notes": ["The gradients are for atoms at rest. Vzz is the tensor's principal value of largest size. A coupling is the size of eQVzz/h, for the isotope's tabulated quadrupole moment Q (Stone, IAEA, INDC(NDS)-0833, 2021). A site's number counts its element's sites in the structure's order.", "Spin–orbit coupling is left out, which can move the gradients at and beside Au. In our tests it moved some heavy elements' by next to nothing, and Bi's in Bi₂Se₃ by over half.", "The gradients are those of the magnetic state, whose order, uneven filling of the orbitals or slight distortion can give a site a gradient or an asymmetry that the structure's symmetry forbids. Where it makes a site's atoms differ, the largest is given. An NQR line leaves out the hyperfine field of that order, which would split it."], "caution": "Some of these results are doubtful; see the notes after them.", "structure": {"cell": {"a": 6.707, "b": 8.793, "c": 9.809, "alpha": 68.4, "beta": 77.91, "gamma": 81.22}, "sites": [["La", "1a", 0, 0, 0], ["La", "2i", 0.0488, 0.4275, 0.6967], ["La", "2i", 0.2163, 0.1732, 0.2371], ["La", "2i", 0.2531, 0.5976, 0.951], ["La", "2i", 0.2625, 0.9867, 0.6397], ["La", "2i", 0.4764, 0.3615, 0.4227], ["La", "2i", 0.4732, 0.7892, 0.1602], ["Au", "2i", 0.1264, 0.7793, 0.4446]], "relaxed_in": "r²SCAN", "starting_structure": "a calculated one from the Alexandria database"}, "values": {"sites": {"La1": {"Vzz_1e21_V_per_m2": 5.26, "asymmetry": 0.95, "isotope": "139La", "quadrupole_coupling_size_MHz": 26.2, "highest_NQR_line_MHz": 5.07}, "La2": {"Vzz_1e21_V_per_m2": -10.3, "asymmetry": 0.8, "isotope": "139La", "quadrupole_coupling_size_MHz": 51.3, "highest_NQR_line_MHz": 10.2}, "La3": {"Vzz_1e21_V_per_m2": 4.83, "asymmetry": 0.79, "isotope": "139La", "quadrupole_coupling_size_MHz": 24.1, "highest_NQR_line_MHz": 4.82}, "La4": {"Vzz_1e21_V_per_m2": 3.81, "asymmetry": 0.21, "isotope": "139La", "quadrupole_coupling_size_MHz": 19.0, "highest_NQR_line_MHz": 4.05}, "La5": {"Vzz_1e21_V_per_m2": 11.0, "asymmetry": 0.62, "isotope": "139La", "quadrupole_coupling_size_MHz": 54.8, "highest_NQR_line_MHz": 11.3}, "La6": {"Vzz_1e21_V_per_m2": -12.0, "asymmetry": 0.42, "isotope": "139La", "quadrupole_coupling_size_MHz": 59.9, "highest_NQR_line_MHz": 12.6}, "La7": {"Vzz_1e21_V_per_m2": -7.11, "asymmetry": 0.14, "isotope": "139La", "quadrupole_coupling_size_MHz": 35.4, "highest_NQR_line_MHz": 7.57}, "Au": {"Vzz_1e21_V_per_m2": 7.83, "asymmetry": 0.43, "Vzz_axis": "at 12° to its shortest bond (to La)", "isotope": "197Au", "quadrupole_coupling_size_MHz": 104, "highest_NQR_line_MHz": 53.3}}}, "ground_state": {"method": "r²SCAN", "program": "dft", "energy_above_hull_meV_per_atom": null, "magnetic_order": "antiferromagnetic"}, "notes_on_the_results": {"notes": ["By Löwdin's projections in the DFT code, Au's d orbitals hold 9.56 electrons, and dxy + dx²−y² − (dxz + dyz)/2 − dz² is +0.01, with z along the axis of Vzz. These counts move charge from anions to cations, so they compare only between sites with like neighbours, and to about 0.03 electron. A positive imbalance makes Vzz more positive, but uneven p orbitals, which aren't counted, often outweigh it.", "The gradient at Au is less sure than the known error says. Those of linear gold(I) were 11 to 38% too small, and those of square-planar gold(III) up to 1.9 mm/s off, most of all where the measured one is near zero.", "At La1, La2, La3, La4, La5, La6 and La7, a coarser mesh of k-points may change the gradient by up to a quarter, or by 0.04 × 10²¹ V/m² where it is small.", "Where the asymmetry is near 1, Vzz's sign and axis say little.", "The remaining notes are on the crystal's structure and ground state.", "DFT often gives a metal weak moments that the real one lacks, so this one's may not be real.", "We don't give the energy above the hull, which is in doubt."]}, "run_times": {"this_property": ["r²SCAN single point with electric field gradients, unfinished (15 atoms, 420 k-points, spin-polarised): 34 min on 60 vCPUs (Intel Xeon).", "r²SCAN single point with electric field gradients (15 atoms, 420 k-points, spin-polarised): 32 min on 60 vCPUs (Intel Xeon).", "r²SCAN single point with electric field gradients on a coarser k-mesh as a check (15 atoms, 180 k-points, spin-polarised): 11 min on 16 vCPUs (Intel Xeon).", "r²SCAN single point (15 atoms, 180 k-points, spin-polarised): 20 min on 16 vCPUs (AMD EPYC).", "r²SCAN single point (15 atoms, 180 k-points, spin-polarised): 29 min on 32 vCPUs (Intel Xeon).", "Together these used 90 vCPU-hours."]}}